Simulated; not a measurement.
{"property": "adsorption energy", "adsorbate": "Zr(NMe2)4", "adsorbate_name": "tetrakis(dimethylamido)zirconium", "adsorbate_formula": "C8H24N4Zr", "surface": "bare C54-TiSi₂(001)", "series": ["Adsorption of compounds of Zr on bare C54-TiSi₂(001), changing the ligands", "Adsorption of the compounds M(NMe2)4 on bare C54-TiSi₂(001), changing the central atom M", "Adsorption of Zr(NMe2)4 on bare silicides and aluminides, changing the compound"], "definition": "The energy of the slab with one adsorbate, less those of the relaxed clean slab and the free adsorbate, so that a negative one means binding. It has no zero-point, thermal or spin–orbit term.", "method": "Plane-wave PAW DFT, with a dipole correction and Gaussian smearing of 0.2 eV, extrapolated to none. r²SCAN+rVV10 relaxed the slabs at a cutoff of 570 eV with a shifted 2×2 mesh, and their energies are single points with a Γ-centred 3×3 mesh. rev-vdW-DF2, vdW-DF2 and optB88-vdW each relaxed the lowest structure and its references again, with no search of its own (so a looser form may be lower in it) and with the slab scaled to its own lattice, at 510 eV (570 for vdW-DF2 and optB88-vdW). The free adsorbate is in a box, at Γ with 0.01 eV of smearing, relaxed from a conformer that the learned potential OrbMol chose. The DFT code's cutoffs are the middle of a smooth edge, and its single points have its search for lower electronic states. The slab's runs have no spin.", "slab": "The slab was cut from the bulk crystal, with 4 atomic layers. The lowest 2 are held at the bulk's places. Its cell has 32 Ti and 64 Si, and one adsorbate on one side, which is 0.64 per nm².", "search": "The learned potential PET-MAD with D3 and another learned potential proposed poses from 240 starts and 48 further moves. DFT took a few steps in 10 trials, and went on to relax 5. The search was for the whole molecule, and didn't look for its reactions, whose products may lie much lower. Starts were put in contact, so a barrier may lie between the gas and a structure here.", "known_errors": "This sort of face wasn't checked against measurements. On others r²SCAN+rVV10 mostly bound small adsorbates too strongly, with mean errors of 23% for atoms, radicals and CO on bare metals, 31% for other molecules there and 41% on bare conducting compounds. Against the RPA on its own structures, on Cu, Ru, Mo and TiN, r²SCAN+rVV10 bound molecules more strongly by 0.42 eV on average (44%, in 38 cases), and atoms and radicals by 0.45 eV (12%, in 17). rev-vdW-DF2 did so by 21% and 13%. In 70 random cases, two searches that were at least as thorough as this one differed by over 0.05 eV in five (by up to 1.2 eV, or about 50%), and in a sixth only one of them found a minimum with the molecule whole. So a lower structure is missed in a few per cent or more. In 25 cases, 1.3 to 2 times the area moved the energy by 0.02 eV on average (1%), and 0.19 at most. On ten metallic faces two more held layers moved CO's and O's energies by 0.06 eV on average (2%), and by 0.13 at most.", "notes": ["This four-layer slab takes a slight (2×1) distortion, which is calculated and not a measured one.", "The energies here count from a higher, metastable form."], "adsorption_energy_eV": {"r²SCAN+rVV10": -3.63, "rev-vdW-DF2": -3.31, "vdW-DF2": null, "optB88-vdW": null}, "why_null": {"vdW-DF2": "The slab doesn't keep its form in that functional, where atoms of the clean one moved by up to 1.0 Å.", "optB88-vdW": "The slab doesn't keep its form in that functional, where atoms of the clean one moved by up to 1.1 Å."}, "agreement": "The 2 functionals agree on the sign. They span 0.32 eV, or 9% of r²SCAN+rVV10's value.", "in_r²SCAN+rVV10": {"geometry": {"about": "A bond here is a distance within 0.4 Å of the sum of two covalent radii, or 0.3 Å with H.", "binding": "Its Zr is bonded to 1 Si of the surface; 3 of its N are each bonded to 1 Ti of the surface. Within the slab 1 Si–Si and 3 Si–Ti bonds opened and 1 Si–Ti and 1 Si–Si bonds formed.", "bonds_to_the_surface": {"adsorbate Zr (which had bonds to 4 N) to surface Si": {"ang": [2.69], "bond_index_ICOBI": [0.43]}, "adsorbate N (which had bonds to 2 C and 1 Zr) to surface Ti": {"ang": [2.18, 2.19, 2.22], "bond_index_ICOBI": [0.45, 0.45, 0.43]}}, "height_of_its_lowest_N_over_the_outermost_Si_and_Ti_ang": 2.26, "its_most_changed_bonds_free_and_adsorbed_ang": {"Zr–N": [[2.058, 2.279], [2.058, 2.271], [2.058, 2.259], [2.059, 2.112]], "C–N": [[1.443, 1.48], [1.443, 1.479], [1.448, 1.484], [1.443, 1.474]], "C–H": [[1.1, 1.087], [1.097, 1.084], [1.097, 1.089], [1.101, 1.095]]}, "largest_move_in_the_slab_but_for_H_ang": {"Si": 1.2}, "shortest_distance_to_its_periodic_images_ang": 5.14}, "parts_of_the_energy_eV": {"straining_the_slab": 0.93, "straining_the_adsorbate": 2.3, "between_its_periodic_images_without_the_slab": -0.01, "joining_the_two_in_those_shapes": -6.85}, "rVV10's_term_within_the_whole_eV": -1.04, "bader_charges_e": {"net_on_the_adsorbate's_atoms": -0.31, "at_its_closest_bonds_before_and_after": {"adsorbate Zr (which had bonds to 4 N)": [2.36, 2.21], "surface Si": [-0.58, -0.96], "adsorbate N (which had bonds to 2 C and 1 Zr)": [-1.26, -1.26], "surface Ti": [1.23, 1.38]}}, "dipole_of_the_free_adsorbate_debye": 0.03, "work_function_clean_and_covered_eV": [3.84, 3.13], "d_band_centre_of_the_clean_site_from_the_fermi_level_eV": {"Ti": 0.96}, "other_relaxed_structures": [{"binding": "2 of its N are each bonded to 1 Ti of the surface; its Zr is bonded to 2 Si of the surface.", "closest_bonds": ["adsorbate N (which had bonds to 2 C and 1 Zr) to surface Ti, 2.10 Å", "adsorbate N (which had bonds to 2 C and 1 Zr) to surface Ti, 2.10 Å"], "energy_from_the_same_zero_eV": -3.62}, {"binding": "2 of its N are each bonded to 1 Ti of the surface; its Zr is bonded to 2 Si of the surface; 1 of its C is bonded to 1 Ti of the surface. Within the slab 2 Si–Si and 2 Si–Ti bonds opened and 1 Si–Ti and 1 Si–Si bonds formed.", "closest_bonds": ["adsorbate N (which had bonds to 2 C and 1 Zr) to surface Ti, 2.07 Å", "adsorbate N (which had bonds to 2 C and 1 Zr) to surface Ti, 2.14 Å"], "energy_from_the_same_zero_eV": -3.41}], "structure": {"about": "In Å, from the slab's nearest atom, with z along the outward normal.", "cell_ang": [[12.547, 0.0, 0.0], [-1.763, 12.492, 0.0], [0.0, 0.0, 30.0]], "adsorbate": ["Zr -0.84 2.54 2.33", "C 0.82 -0.06 2.93", "N -0.35 0.34 2.13", "C -1.51 -0.39 2.67", "H 0.59 0.02 4.00", "H 1.11 -1.09 2.72", "H 1.68 0.57 2.70", "H -1.31 -1.47 2.69", "H -2.39 -0.23 2.05", "H -1.72 -0.07 3.70", "C 0.41 2.32 5.18", "N -0.84 2.41 4.44", "C -1.92 2.34 5.40", "H 0.40 1.46 5.86", "H 1.27 2.20 4.52", "H 0.58 3.22 5.79", "H -2.89 2.35 4.91", "H -1.89 3.19 6.10", "H -1.86 1.42 6.00", "C 2.04 3.93 2.85", "N 0.71 4.19 2.25", "C 0.18 5.37 2.95", "H 2.43 2.95 2.56", "H 2.00 4.00 3.94", "H 2.77 4.69 2.51", "H -0.76 5.70 2.50", "H 0.00 5.15 4.02", "H 0.88 6.21 2.89", "C -4.11 2.12 2.76", "N -3.06 3.06 2.30", "C -3.32 4.36 2.97", "H -5.04 2.26 2.19", "H -3.81 1.09 2.65", "H -4.37 2.31 3.81", "H -2.67 5.13 2.57", "H -4.35 4.68 2.80", "H -3.16 4.28 4.05"], "nearest_atoms_of_the_slab": ["Ti 0.00 0.00 0.00", "Ti -3.35 3.18 0.13", "Ti 0.95 4.45 0.06", "Si -0.86 2.52 -0.36", "Si -3.66 0.63 -0.30", "Si -1.68 5.14 -0.20", "Si 1.80 1.91 -0.17", "Si 3.72 4.00 -0.25", "Si -6.24 3.67 -0.19", "Si -1.62 -2.31 -0.22", "Si 0.14 6.96 -0.18", "Si -4.36 5.74 -0.12", "Si 2.73 -0.53 -0.10", "Si 0.91 -2.46 -0.18", "Si 2.71 6.71 -0.15", "Ti -4.39 -1.83 -0.17", "Si -6.17 0.02 -0.42", "Ti 4.41 1.53 -0.17", "Ti -2.52 7.73 -0.19", "Si -7.65 0.22 -2.33", "Si -6.95 -1.98 0.65"]}}, "as_the_other_functionals_relaxed_it": {"rev-vdW-DF2": {"lattice_longer_by_percent": 0.6, "binding": "Its Zr is bonded to 1 Si of the surface; 3 of its N are each bonded to 1 Ti of the surface. Within the slab 1 Si–Si and 2 Si–Ti bonds opened and 1 Si–Si bond formed.", "bond_from_its_Zr_to_Si_ang": 2.7}}, "orbital_levels_from_the_vacuum_eV": {"about": "An empty level within 1.2 eV of the vacuum is left out.", "r²SCAN+rVV10": {"free_adsorbate": {"highest_filled": -4.71}}}, "runs_below": "They are those on the slab with its adsorbate, and any that ran out of memory. The references' had like inputs, and are left out with their warnings. The first steps were stopped after six on purpose, which the DFT code can call a failure.", "run_times": ["run in the DFT code that needed more memory: 66 s on 8 vCPUs (AMD EPYC).", "relaxations with a learned potential, and not DFT (133 atoms): 34 s on one shared H100.", "search for poses with the learned potential PET-MAD-S 1.6.0 and D3 (133 atoms): 1,950 s on 16 vCPUs (AMD EPYC).", "r²SCAN+rVV10 first steps from several poses in the DFT code, 3 runs (133 atoms): 638 to 1,144 s each on 8 vCPUs (AMD EPYC).", "r²SCAN+rVV10 relaxation, 5 runs (133 atoms): 108 to 1,801 s each on 8 vCPUs (AMD EPYC, Intel Xeon).", "r²SCAN+rVV10 single point, 4 runs (133 atoms): 414 to 647 s each on 16 vCPUs (AMD EPYC, Intel Xeon).", "rev-vdW-DF2 relaxation (133 atoms): 707 s on 8 vCPUs (AMD EPYC).", "rev-vdW-DF2 single point (133 atoms): 132 s on 16 vCPUs (Intel Xeon).", "vdW-DF2 relaxation (133 atoms): 2,013 s on 8 vCPUs (Intel Xeon).", "vdW-DF2 single point (133 atoms): 109 s on 16 vCPUs (AMD EPYC).", "optB88-vdW relaxation (133 atoms): 968 s on 8 vCPUs (Intel Xeon).", "optB88-vdW single point (133 atoms): 278 s on 16 vCPUs (Intel Xeon)."]}